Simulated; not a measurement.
{"formula": "Mg3IrZn2", "space_group": "P2/m", "property": "orbital make-up of the electronic states", "method": {"name": "r²SCAN, with Löwdin's projections of the states", "program": "our DFT code", "known_error": "In our tests on 61 crystals, our DFT code and VASP agreed within 0.05 eV on a centre and 1 point on a share nine times in ten, but another choice of orbitals often changes a share by 10 to 60% of itself, and typically moves a centre by 0.1 eV, or by 0.3 for an early metal's d and 0.7 for a metal's p."}, "notes": ["Our DFT code projects the states on free atoms' orbitals, made orthogonal by Löwdin's method, and our own script averages over energy, so counts and shares are approximate.", "A shell's centre is the mean energy of the middle 80% of its filled states, over all its element's atoms, and its marks are the means around their 10% and 90% points. Its count includes its share of the bonds, so a formally empty shell has one too.", "In our tests against measurement (in arXiv:1505.05245 and arXiv:2007.11150), r²SCAN put the d states of Zn and Cd 1.6 to 3.2 eV too high.", "Energies are from the Fermi level, and states are counted down to −12 eV, or −17 for Zn 3d. A shell may have gaps between its marks, so its centre is a mean and needn't be a level. Weight in a distant band can pull a mark far out, and the centre too.", "Densities of states are of both spins, and are converged to about 5%, except beside narrow peaks and in dips. Those at the Fermi level are averaged over about 0.1 eV, so beside a steep edge they take in its tail.", "These states are calculated without spin–orbit coupling, which would split Ir 5d."], "caution": "Some of these results are doubtful; see the notes after them.", "structure": {"cell": {"a": 4.441, "b": 3.216, "c": 7.109, "beta": 108.07}, "sites": [["Mg", "1a", 0, 0, 0], ["Mg", "2m", 0.3364, 0, 0.6781], ["Ir", "1e", 0.5, 0.5, 0], ["Zn", "2n", 0.1651, 0.5, 0.3222]], "relaxed_in": "r²SCAN", "starting_structure": "a calculated one from the Alexandria database"}, "values": {"filled_shells": {"Ir 5d": {"electrons_per_atom": 8.7, "centre_eV": -2.31, "lower_mark_eV": -3.8, "upper_mark_eV": -1.1}, "Zn 3d": {"electrons_per_atom": 10.0, "centre_eV": -7.67, "lower_mark_eV": -7.8, "upper_mark_eV": -7.5}}, "states_at_the_fermi_level_per_eV_per_atom": 0.28, "mean_states_per_eV_per_atom_in_ranges_from_the_fermi_level": {"−1.5 to 0 eV": 0.44, "−0.3 to 0 eV": 0.32, "0 to 0.3 eV": 0.26, "0 to 1.5 eV": 0.27}, "shares_at_the_fermi_level_percent": {"Ir 5d": 21, "the rest": 78}, "states_at_the_fermi_level_per_eV_per_atom_of_its_element": {"Ir 5d": 0.37, "Zn 3d": 0.004}}, "ground_state": {"method": "r²SCAN", "program": "our DFT code", "energy_above_hull_meV_per_atom": 112, "magnetic_order": "none"}, "notes_on_the_results": {"notes": ["Within 1.5 eV of the Fermi level the density of states, per eV and atom and averaged over about 0.1 eV, is highest (0.86) at −1.35 eV. Within 1.5 eV of the Fermi level it is lowest (0.23) at +0.90 eV.", "The rest of the states lies in shells that aren't named, such as most elements' outer s, or in no orbital, as between the atoms. At the Fermi level it is so large that the named shells are a poor description. Most metals' empty p shells aren't projected on, so their neighbours' counts and shares take in part of that weight.", "The remaining notes are on the crystal's structure and ground state.", "The crystal's structure is within 0.1 Å of space group Cmmm."]}, "run_times": {"this_property": ["Our DFT code, r²SCAN single point with density of states (6 atoms, 594 k-points, 3,200-point k-mesh for the density of states): 24 s on 16 vCPUs (Intel Xeon)."]}}